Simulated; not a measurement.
{"formula": "MgTi2O4", "space_group": "I4_1/a", "property": "magnetic ground state among collinear orders", "method": {"name": "r²SCAN+U (U = 1.4 eV on Ti)", "program": "dft", "known_error": "On oxides and halides with a U in our tests, it told rightly whether a magnet has a net moment or is an antiferromagnet in 158 of 184, missed measured ordered moments by 0.3 μB on average, and gave an order to 10 of 11 that really have none."}, "notes": ["The moments are spins alone, and a site's is that within a sphere whose radius is about 0.4 of its atom's shortest bond.", "A U can give moments to a compound with one d electron that really has none, as it does the metal SrVO₃, and VO₂, whose ions really pair.", "With a U, an order of the d orbitals can distort a crystal far more than it really does."], "caution": "Some of these results are doubtful; see the notes after them.", "structure": {"origin_choice": 2, "cell": {"a": 6.038, "c": 8.625}, "sites": [["Mg", "4a", 0, 0.25, 0.125], ["Ti", "8d", 0, 0, 0.5], ["O", "16f", 0.0116, 0.0211, 0.7442]], "relaxed_in": "r²SCAN+U (U = 1.4 eV on Ti)", "starting_structure": "a calculated one from the Materials Project"}, "values": {"magnetic_order": "antiferromagnetic", "kind_of_order_is_decided_in_this_method": true, "net_moment_μB_per_formula_unit": 0.0, "site_moments_μB": {"Ti": [0.66, -0.66], "O": [0.02, -0.02]}, "list_of_orders": [{"order": "the ground state's order (spins opposed in 2/3 of the Ti–Ti pairs at 3.03 Å, half at 5.24 Å and none at 5.26 Å)", "energy_meV_per_magnetic_atom": -10.3}, {"order": "spins opposed in 2/3 of the Ti–Ti pairs at 3.03 Å, half at 5.24 Å and all at 5.26 Å", "energy_meV_per_magnetic_atom": -7.9}, {"order": "spins opposed in 1/3 of the Ti–Ti pairs at 3.03 Å, 3/4 at 5.24 Å and half at 5.26 Å", "energy_meV_per_magnetic_atom": -5.5}, {"order": "spins opposed in half of the Ti–Ti pairs at 3.03 Å, half at 5.24 Å and half at 5.26 Å", "energy_meV_per_magnetic_atom": -0.4}, {"order": "parallel spins", "energy_meV_per_magnetic_atom": 0}]}, "ground_state": {"method": "r²SCAN+U", "program": "dft", "energy_above_hull_meV_per_atom": 0}, "notes_on_the_results": {"notes": ["By their coarse meshes of k-points, the list's energies can be several meV off.", "The crystal's relaxation began in space group Fd-3m with 14 atoms in the primitive cell, and didn't keep that symmetry.", "Spins are opposed in 2/3 of the Ti–Ti pairs at 3.03 Å. The spins form (111) layers 1.0 Å apart, two up and two down. In the usual cubic axes of the undistorted crystal, they are (210) layers.", "This is the lowest state found from nine collinear starts. The list's distances and energies, per Ti, are from rougher runs with fewer k-points, on the structure relaxed from parallel spins. With the two compared states relaxed and with the full k-points, this state lies 10.5 meV per Ti below parallel spins. The list leaves out further states, from +1.8 up.", "The electrons with a U may settle in several states, and this is the lowest that a search found in this cell. The orbitals with a U have less symmetry than the starting structure, and the atoms were free to follow. A run that starts from free atoms' orbitals, with high parallel spins, ends instead in a metal. Before DFT's relaxation, which may have begun from a structure that a learned potential had relaxed, that lies 31 meV per atom above the lowest state that a search of the orbitals finds."]}}